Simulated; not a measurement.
{"series": "The resistivity of foreign atoms on the Al site of LiAl", "what_changes": "the foreign element", "about": "These values are gathered from the members' own records, and the series may have further members that aren't given here. A pair of members is compared in the methods that have both. The methods disagree on it if two put it in opposite orders, each by more than any stated margin, and it's otherwise too close to tell if one is within that margin. Signs are counted likewise. A percentage is null where the mean size is within the margin. Agreement between methods doesn't show that they're right.", "quantities": [{"quantity": "the added resistivity in the dilute limit, in µΩ·cm per at.%, as a mean over directions", "methods_and_checks": ["The cold residual resistivity of a lone relaxed defect, by plane-wave PAW DFT, with no spin–orbit coupling. This method passed its lab check on elemental metals. The main method differed from the measured residual resistivities of 67 solutes and vacancies, in 12 elemental metals, by 30% on average, where our limit for passing is 35%. The 6 vacancies were off by a factor of 1.6 on average (5 too high), and the 12 solutes in cobalt by a factor of 1.6 on average (11 too low). The worst was a magnetic solute, too low by a factor of 4.9 in r²SCAN, but within a quarter in three other functionals. The main method differed from 6 less certain values, among them Ru's only two, by a factor of 2.3 on average. We found no measurement for Rh, Ir or a compound."], "members": [{"member": "O begun on the Al site, with a host atom displaced", "note": "The small cell's value is 16% higher, so the large one's may not have converged. A host atom has moved 2.63 Å from its site, so the name says only how the defect began, and the method is less reliable for it. Its r²SCAN energy of formation is about 0.3 eV lower than in the small cell, and so may not have converged. In r²SCAN it lies 0.3 eV above two separate defects, O begun on the Li site, with a host atom displaced, and Li on the Al site, so it's probably only metastable against parting into those. In LAK the program warns that the defect's disturbance fills the supercell.", "r²SCAN": 163.0, "PBEsol": 96.9, "RPBE": 98.7, "LAK": 267.0}, {"member": "Cl begun on the Al site, with a host atom displaced", "note": "A host atom has moved 1.55 Å from its site, so the name says only how the defect began, and the method is less reliable for it.", "r²SCAN": 146.0, "PBEsol": 97.0, "RPBE": 98.6, "LAK": 214.0}], "agreement": {"margin": 0.1, "all methods": {"on_each_member's_sign": {"agree": 2, "disagree": 0}, "on_each_pair's_order": {"agree": 0, "disagree": 0, "too_close_to_tell": 1}}, "PBEsol against r²SCAN": {"on_each_member's_sign": {"agree": 2, "disagree": 0}, "on_each_pair's_order": {"agree": 0, "disagree": 0, "too_close_to_tell": 1}, "mean_difference": -57.5, "mean_absolute_difference_as_percent_of_the_mean_size": 37.2, "mean_absolute_difference_in_changes_between_members_as_percent_of_their_mean_size": 100.6}, "RPBE against r²SCAN": {"on_each_member's_sign": {"agree": 2, "disagree": 0}, "on_each_pair's_order": {"agree": 0, "disagree": 0, "too_close_to_tell": 1}, "mean_difference": -55.9, "mean_absolute_difference_as_percent_of_the_mean_size": 36.1, "mean_absolute_difference_in_changes_between_members_as_percent_of_their_mean_size": 99.4}, "LAK against r²SCAN": {"on_each_member's_sign": {"agree": 2, "disagree": 0}, "on_each_pair's_order": {"agree": 1, "disagree": 0}, "mean_difference": 86.0, "mean_absolute_difference_as_percent_of_the_mean_size": 55.7, "mean_absolute_difference_in_changes_between_members_as_percent_of_their_mean_size": 211.8}}}]}